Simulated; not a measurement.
{"formula": "AlCrF6", "space_group": "R-3", "property": "relaxed structure and formation energy", "method": {"name": "r²SCAN+U (U = 1 eV on Cr)", "program": "dft", "known_error": "On oxides and halides with a U in our tests, it missed measured formation enthalpies by 0.03 eV per atom and volumes by 1% on average. Its competing phases and elements may have used any of our builds. Put on one zero, their energies agreed within 0.13 meV per atom in nine of ten, but about one magnetic run in fifty ended in another state."}, "notes": ["A learned potential took the relaxation's first steps, and DFT finished it. No distortion of lower symmetry was looked for, except any that an order of spins or orbitals brings, so the crystal may be unstable against one.", "The hull is built from a list of measured and predicted phases of these elements, in the same method. Most of those were relaxed by a learned potential and then loosely by DFT, which in a few left the potential's cell as it was.", "The energies of the metals with a U, and of O₂, F₂ and Cl₂, each have a shift that is fitted to measured formation enthalpies.", "In our tests on fluorides of Cr and Co, the method favoured the metal's higher valence by about 0.2 eV per metal atom, which bears on the energy above the hull.", "The formation energy is relative to fcc Al, Cr's fitted energy and F₂'s fitted energy.", "Our list of phases has no other structure of this formula, so none was compared.", "In our tests on five chlorides and bromides, the gap in r²SCAN with a U was up to 1.5 eV too narrow. We have tested no fluoride, whose gap may be several eV too narrow.", "r²SCAN+U can choose the wrong magnetic order, or give one to a crystal that really has none."], "caution": "Some of these results are doubtful; see the notes after them.", "structure": {"cell": {"a": 4.907, "c": 12.886}, "sites": [["Al", "3a", 0, 0, 0], ["Cr", "3b", 0, 0, 0.5], ["F", "18f", 0.0106, 0.3953, 0.7475]], "relaxed_in": "r²SCAN+U (U = 1 eV on Cr)", "before_relaxation": {"source": "a calculated one from the Alexandria database", "space_group": "R-3", "cell": {"a": 5.059, "c": 13.058}, "sites": [["Al", "3a", 0, 0, 0], ["Cr", "3b", 0, 0, 0.5], ["F", "18f", 0.0117, 0.4095, 0.7473]]}}, "values": {"formation_energy_eV_per_atom": -3.459, "energy_above_hull_meV_per_atom": 6, "band_gap_eV": 3.86, "gap_is_direct": true, "least_direct_gap_eV": 3.86, "density_g_per_cm3": 3.58, "volume_Å3_per_atom": 11.2, "magnetic_order": "ferromagnetic", "kind_of_order_is_decided_in_this_method": false, "net_moment_μB_per_formula_unit": 3.0, "dimensions_of_bonding": 3, "is_polar": false, "nearest_neighbours_Å": {"Al–F": 1.81, "Cr–F": 1.91}, "neighbours": {"Al": "6 F at 1.81 Å [AlF₆ octahedron]", "Cr": "6 F at 1.91 Å [CrF₆ octahedron]", "F": "1 Al at 1.81 Å and 1 Cr at 1.91 Å (Al–F–Cr 146°)"}, "shortest_distances_of_other_pairs_Å": {"Al–Cr": 3.56}, "lowest_mixture_of_other_formulas": [{"formula": "AlF3", "space_group": "R-3c", "share_of_atoms": 0.5, "formation_energy_eV_per_atom": -3.886, "structure_is_from": "the Materials Project"}, {"formula": "CrF3", "space_group": "R-3c", "share_of_atoms": 0.5, "formation_energy_eV_per_atom": -3.044, "structure_is_from": "the Materials Project"}], "energy_above_that_mixture_meV_per_atom": 6}, "notes_on_the_results": {"notes": ["The lowest orders that were compared lie within 1 meV per magnetic atom of each other, so in this method the crystal would order only below about 10 K, if at all, unless other pairs of spins couple more strongly.", "Through its 6 F, Al shares corners with 6 Cr. Through its 6 F, Cr shares corners with 6 Al.", "The relaxed crystal is itself among the listed phases, one from Alexandria.", "The magnetic order is undecided, since the lowest states are too close to rank with confidence.", "The gap depends on the order: in r²SCAN+U and on the same k-points, another state, with opposed spins and no net moment, has a gap that is 0.16 eV wider.", "Occupations of the d shells' natural orbitals, out of 1 for each spin, with U = 1 eV on Cr: Cr, majority 0.97 × 3, 0.23 × 2 and minority 0.19 × 2, 0.08 × 3.", "The band gap is direct, at the zone-boundary point k = (0, 0.5, 1). Both edges of the gap belong to the majority spin. Here k is in the reciprocal axes of the conventional cell."]}, "run_times": {"relaxation_and_ground_state": ["The learned potential PET-OMat, first guess at the structure, which DFT may not use (8 atoms): 9 s on 4 vCPUs (Intel Xeon).", "r²SCAN+U single point, 8 runs: from 6 s (8 atoms, 4×4×4 k-mesh, light settings) to 17 s (8 atoms, 8×8×8 k-mesh, spin-polarised) on 4 vCPUs (AMD EPYC), summing to 78 s.", "r²SCAN+U single point (16 atoms, 256 k-points, spin-polarised): 17 s on 16 vCPUs (AMD EPYC).", "r²SCAN+U relaxation (8 atoms, 98 k-points, spin-polarised, 8 steps): 15 s on 4 vCPUs (AMD EPYC).", "r²SCAN+U single point with band energies, 2 runs (8 atoms, 8×8×8 k-mesh, spin-polarised): 7 s (bands at 45 k-points) and 10 s (bands at 146 k-points) on 16 vCPUs (AMD EPYC).", "r²SCAN+U single point with band energies (8 atoms, 8×8×8 k-mesh, bands at 24 k-points, spin-polarised): 17 s on 4 vCPUs (AMD EPYC).", "Together these used 17 vCPU-minutes."]}}